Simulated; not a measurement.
{"subject": "A step of wet etching: the Ge–O bond of Ge(OH)₃–OH, attacked in water by F⁻, with 3 further water molecules", "context": "The molecule can be a dissolved product of etching. The etchant is met in ammonium fluoride and buffered HF. Clusters and etchants are crossed systematically, so this needn't be a workable etch, and one step's rate isn't a film's etch rate.", "cluster_smiles": "[OH][Ge:1]([OH])([OH])[OH:2]", "etchant_smiles": "[F-:3]", "numbered_atoms": "1 is the centre, 2 leaves it, and 3 or an atom like it attacks. Protons on N, O, S and halogens are free to move, so the names are of the starting forms.", "total_charge": -1, "method": {"search": "A learned potential (OrbMol-v2), with a correction for the solvent that we fitted to DFT, searched at random for the complexes, intermediates and saddles, with protons passing directly or by way of the other molecules. It kept only paths on which the named etchant breaks the named bond, though a water may bind the centre too, and which leave the cluster's other bonds whole. So an attack by another of the molecules, on another bond or on a capping group may be faster. Most of that search ran on a quicker network that we taught to copy the potential, which then refined the lowest. All structures are closed shells, so no path by way of radicals, or of the solid's own electrons and holes, was searched.", "structures_and_vibrations": "B3LYP-D4 in PySCF, in a C-PCM continuum of water with SMD's radii (but at least 2 Å for metals), then converged the lowest candidates, followed each saddle downhill to both its ends by relaxations in short steps, and gave the vibrations, by differences of its forces. Its basis is def2-SVP on H to F, and def2-TZVP on heavier atoms without the main groups' f functions, with diffuse functions on N, chalcogens and halogens. Every structure, vibration and energy here is from DFT or beyond. ", "energies": "Final energies are single points by PySCF, in the def2-TZVPD basis with density fitting, in SMD's continuum of water at 25 °C, with SMD18's radii for Br and I and at least 2 Å for each metal. Elements past Kr have def2's scalar-relativistic core potentials, and there is no other relativity, no spin–orbit coupling and no counterpoise correction. The second continuum is C-PCM, with 1.2 times the van der Waals radii (1.32 Å for H, and at least 2.4 Å for metals) and no surface tensions. The values in a vacuum are on the same structures. There most ions with two or more negative charges don't bind their last electrons, which only the basis holds in. CCSD(T) is a composite estimate of its basis limit in a vacuum, with ωB97M-V's solvation energy added: Hartree–Fock in quadruple zeta, MP2's correlation extrapolated from triple and quadruple zeta (both by PySCF), and Psi4's DLPNO-CCSD(T) less its local MP2 in triple zeta, with its normal cut-offs, but for a tight one on pairs and looser ones on triples. The bases are jun-cc-pV(n+d)Z for H, B to F and Al to Cl, cc-pwCVnZ for the d block, and aug-cc-pwCVnZ less its highest diffuse shell for the heavier p block, with core potentials from Cu on. The d block's outer cores and the heavier p block's d shells are correlated, and other cores are frozen. On 14 small reactions of ours, the local approximation was 0.014 eV (0.6% of their mean size) from canonical CCSD(T) on average, and at most 0.04 eV (3%), and bound every complex a little too weakly.", "charges_and_bond_orders": "Charges, Wiberg's bond orders (both in intrinsic atomic orbitals) and frontier levels are ωB97M-V's in SMD. Atoms are numbered by their lines in that point's own structure, and angles are in degrees.", "free_energies": "A free energy adds to each method's energy the zero-point and thermal terms of a rigid rotor and harmonic oscillator, with Grimme's free-rotor entropy for soft modes, at 1 mol/L. Each state is the lowest arrangement that was found for it, with no symmetry number or entropy of conformers, so values are for one bond. Changes of conformer and of hydrogen bonds, the moves of protons away from an intermediate's centre or within the reactants' and products' complexes, and a metal's uptake of water are all taken to be fast.", "barriers_and_rates": "The barrier is the largest rise in free energy along the path, from the separate reactants, their complex, or any intermediate that is reached before that rise's top. B3LYP-D4, with estimated thermal terms, judges which minima off the path are so reached. But where such a minimum seemed deep enough to raise the barrier, and its way in lay within about 30 kJ/mol of that top, ωB97M-V at 25 °C settles it for all methods. Every method's barrier is along the path that is lowest by ωB97M-V, which needn't be its own lowest. Rates are Eyring's, with no tunnelling or recrossing. The continuum is that of pure water at 25 °C at every temperature, which is a rough stand-in for a hot or concentrated bath, and its own entropy is counted in the energy. Bringing molecules together costs a gas's entropy here, so a barrier from the separate reactants probably grows too fast with temperature, by roughly 15 kJ/mol in 100 K, and these rates give no reliable activation energy."}, "known_errors": "These calculations missed their check against measurements, in every method. On 31 measured rates of molecules in water, ωB97M-V's barriers are 13 kJ/mol (17%) off on average, which is over a hundredfold in rate. It orders 49 of 53 clearly different pairs of molecules' rates rightly, but its differences are about as far off as the measured ones are large. Against 19 etch rates of Si, Ge and their compounds, each taken as one site's barrier, it's 27 kJ/mol (30%) off, and orders only 16 of 21 clear pairs rightly, so it doesn't predict selectivities. Its 22 activation energies are 30 kJ/mol (51%) too low on average. No molecule tested an oxidation, fluoride's attack on Si, or any bond of Si or Ge but Si–O, and nothing tested HfO₂, ZrO₂, a low-k film or any III–V compound but AlN. In our own tests, three new searches in place of the one, with an earlier and less thorough way of following them up, moved 102 barriers by 4 kJ/mol (6%) on average, 13 of them by over 10, and by at most 26. Converging and vibrating the structures again in a triple-zeta basis on every atom moved 21 smaller cases' barriers by 1.2 kJ/mol (1.4%) on average, and by at most 4. The forces leave out the grid's response. Adding it, on a finer grid, moved 34 structures' free energies by 0.3 kJ/mol on average (0.4% of a typical barrier), and by at most 3.", "separate_reactants": {"about": "The zero of every level is the cluster alone at 1 mol/L, and the etchant together with its waters at 1 mol/L, each in the continuum.", "cluster": {"centre": "Ge2", "centre's_charge": 1.8, "centre's_neighbours": [{"atoms": "Ge2–O5", "group": "OH, which leaves", "length_ang": 1.774, "bond_order": 0.78, "charge": -0.87, "hydrogen_bonds_accepted": 0}, {"atoms": "Ge2–O1", "group": "OH", "length_ang": 1.774, "bond_order": 0.78, "charge": -0.87, "hydrogen_bonds_accepted": 0, "angle_from_the_leaving_atom": 101}, {"atoms": "Ge2–O3", "group": "OH", "length_ang": 1.774, "bond_order": 0.78, "charge": -0.87, "hydrogen_bonds_accepted": 0, "angle_from_the_leaving_atom": 114}, {"atoms": "Ge2–O4", "group": "OH", "length_ang": 1.774, "bond_order": 0.78, "charge": -0.87, "hydrogen_bonds_accepted": 0, "angle_from_the_leaving_atom": 114}], "highest_filled_eV": -11.52, "lowest_empty_eV": 0.446}, "etchant_with_its_waters": {"molecules": "F⁻ + 3 H₂O", "highest_filled_eV": -11.043, "imaginary_modes_counted_as_real_per_cm": ["44i"]}}, "mechanism": "associative: the centre takes a new group, and the bond breaks afterwards", "lowest_path_found": [{"point": "the reactants' complex", "molecules": "GeH₄O₄ + F⁻ + 3 H₂O", "free_energy_at_25_C_kJ_per_mol": {"ωB97M-V": 16.4, "PBE0-D3(BJ)": 11.2, "r²SCAN-D4": 5.6, "LC-ωPBE-D3(BJ)": 21.8, "CCSD(T)": 18.9, "ωB97M-V in C-PCM": 5.0}, "energy_without_thermal_terms_by_ωB97M-V_kJ_per_mol": -62.0, "centre": "Ge2", "centre's_charge": 1.77, "centre's_neighbours": [{"atoms": "Ge2–O5", "group": "OH, which leaves", "length_ang": 1.776, "bond_order": 0.78, "charge": -0.88, "hydrogen_bonds_accepted": 0}, {"atoms": "Ge2–O1", "group": "OH", "length_ang": 1.78, "bond_order": 0.76, "charge": -0.91, "hydrogen_bonds_accepted": 0, "angle_from_the_leaving_atom": 109}, {"atoms": "Ge2–O3", "group": "OH", "length_ang": 1.767, "bond_order": 0.8, "charge": -0.92, "hydrogen_bonds_accepted": 0, "angle_from_the_leaving_atom": 104}, {"atoms": "Ge2–O4", "group": "OH", "length_ang": 1.778, "bond_order": 0.77, "charge": -0.91, "hydrogen_bonds_accepted": 0, "angle_from_the_leaving_atom": 108}]}, {"point": "saddle 1", "what": "Between the two ends of its descents, Ge2–F6 forms.", "unstable_mode_per_cm": "96i", "that_mode_mostly_changes": ["Ge2–F6"], "free_energy_at_25_C_kJ_per_mol": {"ωB97M-V": 23.3, "PBE0-D3(BJ)": 28.0, "r²SCAN-D4": 15.8, "LC-ωPBE-D3(BJ)": 34.0, "CCSD(T)": 30.6, "ωB97M-V in C-PCM": 13.3}, "energy_without_thermal_terms_by_ωB97M-V_kJ_per_mol": -50.1, "centre": "Ge2", "centre's_charge": 1.74, "centre's_neighbours": [{"atoms": "Ge2–O5", "group": "OH, which leaves", "length_ang": 1.779, "bond_order": 0.77, "charge": -0.89, "hydrogen_bonds_accepted": 0}, {"atoms": "Ge2–O1", "group": "OH", "length_ang": 1.784, "bond_order": 0.76, "charge": -0.89, "hydrogen_bonds_accepted": 0, "angle_from_the_leaving_atom": 119}, {"atoms": "Ge2–O3", "group": "OH", "length_ang": 1.784, "bond_order": 0.76, "charge": -0.89, "hydrogen_bonds_accepted": 0, "angle_from_the_leaving_atom": 119}, {"atoms": "Ge2–O4", "group": "OH", "length_ang": 1.81, "bond_order": 0.7, "charge": -0.91, "hydrogen_bonds_accepted": 0, "angle_from_the_leaving_atom": 95}, {"atoms": "Ge2–F6", "group": "F", "length_ang": 2.412, "bond_order": 0.17, "charge": -0.64, "hydrogen_bonds_accepted": 3, "angle_from_the_leaving_atom": 82}]}, {"point": "intermediate 1", "what": "an adduct", "molecules": "GeH₄O₄F⁻ + 3 H₂O", "free_energy_at_25_C_kJ_per_mol": {"ωB97M-V": 9.3, "PBE0-D3(BJ)": 14.2, "r²SCAN-D4": 2.9, "LC-ωPBE-D3(BJ)": 19.9, "CCSD(T)": 21.5, "ωB97M-V in C-PCM": -4.9}, "energy_without_thermal_terms_by_ωB97M-V_kJ_per_mol": -70.6, "centre": "Ge2", "centre's_charge": 1.75, "centre's_neighbours": [{"atoms": "Ge2–O5", "group": "OH, which leaves", "length_ang": 1.814, "bond_order": 0.69, "charge": -0.86, "hydrogen_bonds_accepted": 1}, {"atoms": "Ge2–O1", "group": "OH", "length_ang": 1.859, "bond_order": 0.6, "charge": -0.88, "hydrogen_bonds_accepted": 1, "angle_from_the_leaving_atom": 89}, {"atoms": "Ge2–O3", "group": "OH", "length_ang": 1.818, "bond_order": 0.68, "charge": -0.86, "hydrogen_bonds_accepted": 1, "angle_from_the_leaving_atom": 120}, {"atoms": "Ge2–O4", "group": "OH", "length_ang": 1.809, "bond_order": 0.72, "charge": -0.89, "hydrogen_bonds_accepted": 0, "angle_from_the_leaving_atom": 121}, {"atoms": "Ge2–F6", "group": "F", "length_ang": 1.903, "bond_order": 0.45, "charge": -0.67, "hydrogen_bonds_accepted": 0, "angle_from_the_leaving_atom": 88}]}, {"point": "saddle 2", "what": "Between the two ends of its descents, Ge2–O5 breaks, H10 moves from O1 to O9 and H13 moves from O9 to O5.", "unstable_mode_per_cm": "87i", "that_mode_mostly_changes": ["Ge2–O5"], "free_energy_at_25_C_kJ_per_mol": {"ωB97M-V": 70.7, "PBE0-D3(BJ)": 65.2, "r²SCAN-D4": 54.3, "LC-ωPBE-D3(BJ)": 78.4, "CCSD(T)": 77.6, "ωB97M-V in C-PCM": 53.1}, "energy_without_thermal_terms_by_ωB97M-V_kJ_per_mol": -0.6, "centre": "Ge2", "centre's_charge": 1.79, "centre's_neighbours": [{"atoms": "Ge2–O5", "group": "OH₂, which leaves", "length_ang": 2.767, "bond_order": 0.09, "charge": -0.81, "hydrogen_bonds_accepted": 0}, {"atoms": "Ge2–O1", "group": "OH", "length_ang": 1.746, "bond_order": 0.86, "charge": -0.93, "hydrogen_bonds_accepted": 0, "angle_from_the_leaving_atom": 85}, {"atoms": "Ge2–O3", "group": "OH", "length_ang": 1.782, "bond_order": 0.75, "charge": -0.89, "hydrogen_bonds_accepted": 0, "angle_from_the_leaving_atom": 71}, {"atoms": "Ge2–O4", "group": "OH", "length_ang": 1.766, "bond_order": 0.79, "charge": -0.9, "hydrogen_bonds_accepted": 0, "angle_from_the_leaving_atom": 85}, {"atoms": "Ge2–F6", "group": "F", "length_ang": 1.781, "bond_order": 0.59, "charge": -0.6, "hydrogen_bonds_accepted": 0, "angle_from_the_leaving_atom": 169}], "other_changing_bonds": [{"atoms": "O1–H10", "length_ang": 1.064, "bond_order": 0.59}, {"atoms": "O9–H10", "length_ang": 1.434, "bond_order": 0.26}]}, {"point": "the products' complex", "molecules": "GeH₂O₃F⁻ + 4 H₂O", "free_energy_at_25_C_kJ_per_mol": {"ωB97M-V": 45.1, "PBE0-D3(BJ)": 38.1, "r²SCAN-D4": 32.5, "LC-ωPBE-D3(BJ)": 51.7, "CCSD(T)": 43.6, "ωB97M-V in C-PCM": 31.2}, "energy_without_thermal_terms_by_ωB97M-V_kJ_per_mol": -28.1, "centre": "Ge2", "centre's_charge": 1.75, "centre's_neighbours": [{"atoms": "Ge2–O5", "group": "OH₂, which leaves", "length_ang": 3.701, "bond_order": 0, "charge": -0.81, "hydrogen_bonds_accepted": 1}, {"atoms": "Ge2–O1", "group": "OH", "length_ang": 1.776, "bond_order": 0.78, "charge": -0.91, "hydrogen_bonds_accepted": 0}, {"atoms": "Ge2–O3", "group": "O", "length_ang": 1.713, "bond_order": 1.02, "charge": -1.02, "hydrogen_bonds_accepted": 2}, {"atoms": "Ge2–O4", "group": "OH", "length_ang": 1.775, "bond_order": 0.78, "charge": -0.91, "hydrogen_bonds_accepted": 0}, {"atoms": "Ge2–F6", "group": "F", "length_ang": 1.801, "bond_order": 0.55, "charge": -0.62, "hydrogen_bonds_accepted": 0}]}], "barrier": {"at_25_C_kJ_per_mol": {"ωB97M-V": 70.7, "PBE0-D3(BJ)": 65.2, "r²SCAN-D4": 54.3, "LC-ωPBE-D3(BJ)": 78.4, "CCSD(T)": 77.6, "ωB97M-V in C-PCM": 58.0}, "range_over_the_methods_kJ_per_mol": 24.1, "that_range_as_percent_of_ωB97M-V's_barrier": 34, "by_ωB97M-V_it_runs": "from the separate reactants to saddle 2", "its_parts_by_ωB97M-V_kJ_per_mol": {"energy_in_a_vacuum": -91.0, "the_continuum": 90.4, "zero_point_energy": 8.6, "thermal_enthalpy": -7.5, "minus_T_times_entropy": 70.2}, "the_same_rise_by_the_structures'_B3LYP-D4_kJ_per_mol": 65.5}, "rates": [{"celsius": 25, "barrier_by_ωB97M-V_kJ_per_mol": 70.7, "log10_of_the_rate_per_second_with_1_mol_per_L_of_etchant": {"ωB97M-V": 0.4, "PBE0-D3(BJ)": 1.4, "r²SCAN-D4": 3.3, "LC-ωPBE-D3(BJ)": -0.9, "CCSD(T)": -0.8, "ωB97M-V in C-PCM": 2.6}, "log10_of_the_dilute_rate_constant_from_the_separate_reactants_by_ωB97M-V_L_per_mol_s": 0.4}, {"celsius": 80, "barrier_by_ωB97M-V_kJ_per_mol": 83.2, "log10_of_the_rate_per_second_with_1_mol_per_L_of_etchant": {"ωB97M-V": 0.6, "PBE0-D3(BJ)": 1.4, "r²SCAN-D4": 3.0, "LC-ωPBE-D3(BJ)": -0.6, "CCSD(T)": -0.4, "ωB97M-V in C-PCM": 3.2}}], "another_path": {"mechanism": "associative: the centre takes a new group, and the bond breaks afterwards", "points": ["the reactants' complex", "saddle 1", "intermediate 1", {"point": "saddle 3", "what": "Between the two ends of its descents, H15 moves from O7 to O5 and H17 moves from O8 to O7.", "unstable_mode_per_cm": "934i", "that_mode_mostly_changes": ["O8–H17", "O7–H17"], "free_energy_at_25_C_kJ_per_mol": {"ωB97M-V": 64.8, "PBE0-D3(BJ)": 60.9, "r²SCAN-D4": 41.9, "LC-ωPBE-D3(BJ)": 71.1, "CCSD(T)": 82.1, "ωB97M-V in C-PCM": 50.6}, "energy_without_thermal_terms_by_ωB97M-V_kJ_per_mol": -4.7, "note": "By ωB97M-V, with the thermal terms, it lies under a neighbouring minimum, and so is no barrier from that side.", "centre": "Ge2", "centre's_charge": 1.76, "centre's_neighbours": [{"atoms": "Ge2–O5", "group": "OH₂, which leaves", "length_ang": 1.985, "bond_order": 0.43, "charge": -0.73, "hydrogen_bonds_accepted": 0}, {"atoms": "Ge2–O1", "group": "OH", "length_ang": 1.802, "bond_order": 0.72, "charge": -0.89, "hydrogen_bonds_accepted": 0, "angle_from_the_leaving_atom": 86}, {"atoms": "Ge2–O3", "group": "OH", "length_ang": 1.781, "bond_order": 0.77, "charge": -0.92, "hydrogen_bonds_accepted": 0, "angle_from_the_leaving_atom": 95}, {"atoms": "Ge2–O4", "group": "OH", "length_ang": 1.801, "bond_order": 0.72, "charge": -0.89, "hydrogen_bonds_accepted": 0, "angle_from_the_leaving_atom": 85}, {"atoms": "Ge2–F6", "group": "F", "length_ang": 1.86, "bond_order": 0.49, "charge": -0.65, "hydrogen_bonds_accepted": 0, "angle_from_the_leaving_atom": 174}], "other_changing_bonds": [{"atoms": "O5–H15", "length_ang": 1.062, "bond_order": 0.59}, {"atoms": "O7–H15", "length_ang": 1.449, "bond_order": 0.25}, {"atoms": "O7–H17", "length_ang": 1.194, "bond_order": 0.45}, {"atoms": "O8–H17", "length_ang": 1.234, "bond_order": 0.42}]}, {"point": "intermediate 2", "what": "an adduct", "molecules": "GeH₅O₄F + OH⁻ + 2 H₂O", "free_energy_at_25_C_kJ_per_mol": {"ωB97M-V": 69.0, "PBE0-D3(BJ)": 67.5, "r²SCAN-D4": 50.9, "LC-ωPBE-D3(BJ)": 77.4, "CCSD(T)": 84.1, "ωB97M-V in C-PCM": 54.5}, "energy_without_thermal_terms_by_ωB97M-V_kJ_per_mol": -10.4, "centre": "Ge2", "centre's_charge": 1.76, "centre's_neighbours": [{"atoms": "Ge2–O5", "group": "OH₂, which leaves", "length_ang": 2.019, "bond_order": 0.39, "charge": -0.72, "hydrogen_bonds_accepted": 0}, {"atoms": "Ge2–O1", "group": "OH", "length_ang": 1.801, "bond_order": 0.72, "charge": -0.89, "hydrogen_bonds_accepted": 0, "angle_from_the_leaving_atom": 84}, {"atoms": "Ge2–O3", "group": "OH", "length_ang": 1.771, "bond_order": 0.8, "charge": -0.93, "hydrogen_bonds_accepted": 0, "angle_from_the_leaving_atom": 95}, {"atoms": "Ge2–O4", "group": "OH", "length_ang": 1.8, "bond_order": 0.72, "charge": -0.89, "hydrogen_bonds_accepted": 0, "angle_from_the_leaving_atom": 85}, {"atoms": "Ge2–F6", "group": "F", "length_ang": 1.855, "bond_order": 0.49, "charge": -0.65, "hydrogen_bonds_accepted": 0, "angle_from_the_leaving_atom": 173}]}, {"point": "saddle 4", "what": "Between the two ends of its descents, Ge2–O5 breaks and H11 moves from O3 to O8.", "unstable_mode_per_cm": "841i", "that_mode_mostly_changes": ["O8–H11", "O3–H11"], "free_energy_at_25_C_kJ_per_mol": {"ωB97M-V": 71.9, "PBE0-D3(BJ)": 69.6, "r²SCAN-D4": 53.1, "LC-ωPBE-D3(BJ)": 80.7, "CCSD(T)": 84.5, "ωB97M-V in C-PCM": 63.0}, "energy_without_thermal_terms_by_ωB97M-V_kJ_per_mol": 1.3, "centre": "Ge2", "centre's_charge": 1.74, "centre's_neighbours": [{"atoms": "Ge2–O5", "group": "OH₂, which leaves", "length_ang": 2.192, "bond_order": 0.29, "charge": -0.74, "hydrogen_bonds_accepted": 0}, {"atoms": "Ge2–O1", "group": "OH", "length_ang": 1.803, "bond_order": 0.71, "charge": -0.89, "hydrogen_bonds_accepted": 0, "angle_from_the_leaving_atom": 85}, {"atoms": "Ge2–O3", "group": "OH", "length_ang": 1.738, "bond_order": 0.92, "charge": -1.0, "hydrogen_bonds_accepted": 0, "angle_from_the_leaving_atom": 93}, {"atoms": "Ge2–O4", "group": "OH", "length_ang": 1.803, "bond_order": 0.71, "charge": -0.89, "hydrogen_bonds_accepted": 0, "angle_from_the_leaving_atom": 85}, {"atoms": "Ge2–F6", "group": "F", "length_ang": 1.833, "bond_order": 0.51, "charge": -0.65, "hydrogen_bonds_accepted": 0, "angle_from_the_leaving_atom": 171}], "other_changing_bonds": [{"atoms": "O3–H11", "length_ang": 1.202, "bond_order": 0.43}, {"atoms": "O8–H11", "length_ang": 1.221, "bond_order": 0.42}]}, "the products' complex"], "barrier_at_25_C_kJ_per_mol": {"ωB97M-V": 71.9, "PBE0-D3(BJ)": 69.6, "r²SCAN-D4": 53.1, "LC-ωPBE-D3(BJ)": 80.7, "CCSD(T)": 84.5, "ωB97M-V in C-PCM": 67.9}}, "net_reaction": {"about": "That bond's reaction with the neutral reagent, between separate molecules in the continuum with no explicit water, each at 1 mol/L but for water, which is pure. Against eight measured equilibria, ωB97M-V's net reactions are 28 kJ/mol (109%) too favourable for the four in which HF replaces a borate's OH, and 6 (47%) off on average for the rest. Against the NBS tables (Wagman et al., J. Phys. Chem. Ref. Data 11, Suppl. 2, 1982), ωB97M-V in SMD hydrates a lone HF 14 kJ/mol (43%) too weakly, and a water 4 kJ/mol (16%) too strongly, which by itself makes the side with HF too high.", "smiles": "F + [OH][Ge]([OH])([OH])[OH] >> O + [OH][Ge]([OH])([OH])[F]", "free_energy_at_25_C_kJ_per_mol": {"ωB97M-V": -21.9, "PBE0-D3(BJ)": -20.6, "r²SCAN-D4": -23.5, "LC-ωPBE-D3(BJ)": -21.7, "CCSD(T)": -18.6, "ωB97M-V in C-PCM": -19.1}, "energy_without_thermal_terms_by_ωB97M-V_kJ_per_mol": -28.1}, "other_saddles_or_held_points": {"about": "These are the structures' own B3LYP-D4 energies, with no thermal terms, above the reactants' complex. None is on the paths above.", "list": [{"between": ["an adduct", "an adduct"], "is_a_saddle": true, "energy_kJ_per_mol": 65.3, "changing_bonds_ang": ["O–H 1.22", "O–H 1.21"]}, {"between": ["intermediate 2", "an adduct"], "is_a_saddle": true, "energy_kJ_per_mol": 65.6, "changing_bonds_ang": ["O–H 1.22", "O–H 1.21"]}]}, "starts_in_the_search": 9369, "series": ["Ge(OH)₃ bound to a bridge or a halogen, in which what changes is the group that leaves", "Ge(OH)₃–OH with each etchant"], "structures_ang": {"the separate cluster": ["O -1.188 -0.665 1.137", "Ge -0.001 0.001 0.000", "O -0.141 1.752 -0.248", "O -0.185 -0.582 -1.666", "O 1.512 -0.502 0.778", "H -2.104 -0.480 0.869", "H -0.057 2.251 0.581", "H -0.133 -1.550 -1.727", "H 2.297 -0.224 0.277"], "the reactants' complex": ["O -2.305 0.417 0.196", "Ge -1.178 1.124 -0.987", "O 0.077 2.097 -0.214", "O -0.533 -0.123 -2.077", "O -2.063 2.299 -1.982", "F 1.221 0.779 1.669", "O 0.552 -2.083 -0.530", "O 2.810 -0.632 0.176", "O -0.618 -1.011 1.795", "H -1.807 -0.144 0.846", "H 0.535 1.601 0.534", "H -0.143 -0.880 -1.558", "H 3.100 -0.063 -0.551", "H 1.426 -1.656 -0.356", "H -2.702 1.873 -2.576", "H 0.060 -1.912 0.302", "H 2.250 -0.045 0.759", "H 0.111 -0.323 1.859", "H -0.794 -1.317 2.697"], "saddle 1": ["O 0.820 -2.015 -0.378", "Ge -0.820 -1.381 -0.080", "O -1.568 -0.411 -1.377", "O -1.765 -2.913 -0.273", "O -1.341 -1.105 1.599", "F 0.398 0.663 0.310", "O -0.491 2.232 -1.560", "O -0.224 1.261 2.752", "O 2.841 0.012 -0.283", "H 1.532 -1.339 -0.380", "H -1.197 0.490 -1.488", "H -1.634 -3.306 -1.148", "H -0.986 -0.291 2.015", "H -0.016 1.788 -0.812", "H 0.167 2.313 -2.266", "H 0.103 1.226 1.818", "H -0.868 1.984 2.769", "H 3.062 0.338 -1.168", "H 1.987 0.455 -0.050"], "intermediate 1": ["O 0.674 -0.860 1.102", "Ge 0.243 -1.349 -0.639", "O -1.543 -1.182 -0.340", "O 1.003 -2.980 -0.456", "O 1.198 0.069 -1.246", "F -0.155 -1.775 -2.450", "O -2.262 1.514 0.075", "O 0.365 2.524 -0.225", "O 1.037 1.533 2.297", "H 0.345 -1.509 1.739", "H -2.024 -1.437 -1.144", "H 0.900 -3.477 -1.283", "H 1.171 0.074 -2.216", "H -2.058 0.561 -0.044", "H -1.387 1.948 -0.043", "H 0.615 2.360 0.712", "H 0.678 1.703 -0.672", "H 0.882 0.638 1.892", "H 0.321 1.644 2.940"], "saddle 2": ["O -2.154 0.086 0.170", "Ge -1.598 -0.640 -1.317", "O -1.531 -2.418 -1.411", "O -0.361 0.206 -2.251", "O 0.527 -1.535 0.212", "F -2.999 -0.403 -2.391", "O 1.829 1.196 -1.027", "O 1.489 1.782 1.594", "O -0.436 0.104 1.981", "H -1.455 0.094 0.973", "H -0.766 -2.680 -0.864", "H 0.428 0.515 -1.727", "H 0.238 -0.961 0.995", "H 1.275 -1.061 -0.182", "H 1.733 1.423 -0.062", "H 2.635 0.662 -1.087", "H 1.150 2.682 1.713", "H 0.715 1.165 1.831", "H -0.720 -0.216 2.849"], "the products' complex": ["O -0.013 -2.408 0.544", "Ge -0.017 -0.665 0.883", "O 0.137 0.419 -0.435", "O -1.405 -0.477 1.973", "O 1.567 -0.441 -2.454", "F 1.409 -0.448 1.962", "O 1.819 -2.940 -1.413", "O -1.062 2.739 -0.254", "O -2.127 2.152 2.174", "H 0.661 -2.641 -0.147", "H -0.606 1.842 -0.356", "H -1.682 0.472 2.070", "H 2.386 0.076 -2.467", "H 1.821 -2.042 -1.839", "H 1.032 -0.074 -1.679", "H -1.722 2.771 -0.963", "H 2.705 -3.041 -1.034", "H -1.813 2.446 1.278", "H -3.090 2.259 2.155"], "saddle 3": ["O -2.521 0.900 0.714", "Ge -1.628 -0.143 -0.453", "O -0.700 -1.537 0.154", "O -1.560 0.271 -2.204", "O -0.142 1.159 -0.254", "F -3.125 -1.216 -0.708", "O 1.992 0.341 -1.271", "O 1.883 -1.036 0.709", "O 0.910 0.898 2.208", "H -3.404 0.526 0.866", "H 0.260 -1.354 0.368", "H -2.239 -0.232 -2.681", "H 0.162 1.213 0.695", "H 1.816 -0.198 -2.057", "H 0.732 0.859 -0.778", "H 2.538 -1.741 0.804", "H 2.034 -0.401 -0.338", "H 1.584 1.554 2.439", "H 1.407 0.136 1.787"], "intermediate 2": ["O -2.406 0.840 0.902", "Ge -1.650 -0.222 -0.340", "O -0.600 -1.552 0.176", "O -1.796 0.178 -2.089", "O -0.180 1.163 -0.345", "F -3.138 -1.328 -0.403", "O 1.895 0.206 -1.648", "O 1.911 -1.006 0.603", "O 1.175 1.065 1.912", "H -3.254 0.458 1.179", "H 0.382 -1.330 0.341", "H -2.511 -0.350 -2.478", "H 0.251 1.237 0.564", "H 2.052 -0.334 -0.790", "H 0.582 0.894 -0.950", "H 2.473 -1.740 0.886", "H 2.639 0.823 -1.712", "H 0.625 0.806 2.666", "H 1.548 0.192 1.527"], "saddle 4": ["O -2.663 0.613 0.803", "Ge -1.807 -0.450 -0.375", "O -0.677 -1.656 0.164", "O -1.990 -0.048 -2.123", "O -0.279 1.121 -0.383", "F -3.268 -1.555 -0.467", "O 1.884 0.111 -1.641", "O 1.646 -1.166 0.647", "O 1.055 1.033 1.964", "H -2.161 1.420 0.991", "H 0.474 -1.406 0.403", "H -1.394 0.668 -2.389", "H 0.128 1.207 0.523", "H 1.969 -0.440 -0.806", "H 0.492 0.853 -0.955", "H 2.079 -1.977 0.947", "H 2.655 0.698 -1.646", "H 0.492 0.830 2.726", "H 1.367 0.144 1.618"]}, "run_times": ["search by a learned potential (OrbMol-v2) plus a model of solvation, 2 runs (10 to 19 atoms): 170 to 1,188 s each on 16 vCPUs (AMD EPYC, Intel Xeon).", "convergence of saddles, with the descents to their ends, by B3LYP-D4 in C-PCM water, in PySCF, 7 runs (19 atoms): 133 to 794 s each on 8 vCPUs (AMD EPYC, Intel Xeon).", "relaxation of the lowest candidates by B3LYP-D4 in C-PCM water, in PySCF, 4 runs (19 atoms): 187 to 398 s each on 8 vCPUs (AMD EPYC, Intel Xeon).", "vibrations by B3LYP-D4 in C-PCM water, in PySCF, 8 runs (19 atoms): 231 to 459 s each on 16 vCPUs (AMD EPYC, Intel Xeon).", "search by a learned potential (OrbMol-v2) plus a model of solvation, 4 runs (2 to 9 atoms): 10 to 198 s each on 4 vCPUs (AMD EPYC, Intel Xeon).", "relaxation of the lowest candidates by B3LYP-D4 in C-PCM water, in PySCF, 5 runs (2 to 10 atoms): 12 to 149 s each on 4 vCPUs (AMD EPYC, Intel Xeon).", "vibrations by B3LYP-D4 in C-PCM water, in PySCF, 5 runs (2 to 10 atoms): 7 to 126 s each on 4 vCPUs (AMD EPYC, Intel Xeon).", "def2-TZVPD single points in PySCF, in four functionals in SMD water, and in ωB97M-V also in C-PCM and a vacuum, 13 runs (2 to 19 atoms): 11 to 579 s each on 4 vCPUs (AMD EPYC, Intel Xeon)."]}